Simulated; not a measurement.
{"formula": "Pd4Zn", "space_group": "Fdd2", "property": "orbital make-up of the electronic states", "method": {"name": "r²SCAN, with Löwdin's projections of the states", "program": "our DFT code", "known_error": "In our tests on 61 crystals, our DFT code and VASP agreed within 0.05 eV on a centre and 1 point on a share nine times in ten, but another choice of orbitals often changes a share by 10 to 60% of itself, and typically moves a centre by 0.1 eV, or by 0.3 for an early metal's d and 0.7 for a metal's p."}, "notes": ["Our DFT code projects the states on free atoms' orbitals, made orthogonal by Löwdin's method, and our own script averages over energy, so counts and shares are approximate.", "A shell's centre is the mean energy of the middle 80% of its filled states, over all its element's atoms, and its marks are the means around their 10% and 90% points. Its count includes its share of the bonds, so a formally empty shell has one too.", "In our tests against measurement (in arXiv:1505.05245 and arXiv:2007.11150), r²SCAN put the d states of Zn and Cd 1.6 to 3.2 eV too high.", "Energies are from the Fermi level, and states are counted down to −12 eV, or −17 for Zn 3d. A shell may have gaps between its marks, so its centre is a mean and needn't be a level. Weight in a distant band can pull a mark far out, and the centre too.", "Densities of states are of both spins, and are converged to about 5%, except beside narrow peaks and in dips. Those at the Fermi level are averaged over about 0.1 eV, so beside a steep edge they take in its tail.", "The rest of the states lies in shells that aren't named, such as most elements' outer s, or in no orbital, as between the atoms. Most metals' empty p shells aren't projected on, so their neighbours' counts and shares take in part of that weight."], "structure": {"cell": {"a": 9.346, "b": 13.235, "c": 4.786}, "sites": [["Pd", "16b", 0.0255, 0.1987, 0], ["Pd", "16b", 0.0324, 0.0979, 0.5121], ["Zn", "8a", 0, 0, 0.034]], "relaxed_in": "r²SCAN", "starting_structure": "a calculated one from the Alexandria database"}, "values": {"filled_shells": {"Pd 4d": {"electrons_per_atom": 9.4, "centre_eV": -2.44, "lower_mark_eV": -4.4, "upper_mark_eV": -0.5}, "Zn 3d": {"electrons_per_atom": 10.0, "centre_eV": -6.85, "lower_mark_eV": -6.9, "upper_mark_eV": -6.3}}, "states_at_the_fermi_level_per_eV_per_atom": 1.03, "mean_states_per_eV_per_atom_in_ranges_from_the_fermi_level": {"−1.5 to 0 eV": 1.61, "−0.3 to 0 eV": 1.85, "0 to 0.3 eV": 0.47, "0 to 1.5 eV": 0.33}, "shares_at_the_fermi_level_percent": {"Pd 4d": 92, "the rest": 8}, "states_at_the_fermi_level_per_eV_per_atom_of_its_element": {"Pd 4d": 1.18, "Zn 3d": 0.007}}, "ground_state": {"method": "r²SCAN", "program": "our DFT code", "energy_above_hull_meV_per_atom": 67, "magnetic_order": "none"}, "notes_on_the_results": {"notes": ["Within 1.5 eV of the Fermi level the density of states, per eV and atom and averaged over about 0.1 eV, is highest (2.08) at the lower end of that range. Within 1.5 eV of the Fermi level it is lowest (0.28) at +0.35 eV."]}, "run_times": {"this_property": ["Our DFT code, r²SCAN single point with density of states (10 atoms, 9×9×9 k-mesh, 16×16×16 k-mesh for the density of states): 2.4 min on 16 vCPUs (Intel Xeon)."]}}